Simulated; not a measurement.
{"formula": "Ba2SrPd", "space_group": "Immm", "property": "relaxed structure and formation energy", "method": {"name": "r²SCAN+rVV10", "program": "dft", "known_error": "On layered crystals in our tests, it missed measured formation enthalpies by 0.08 eV per atom and volumes by 1.9% on average. Its competing phases and elements may have used one too. Put on one zero, their energies agreed within 0.13 meV per atom in nine of ten, but about one magnetic run in fifty ended in another state."}, "notes": ["A learned potential took the relaxation's first steps, and DFT finished it. No distortion of lower symmetry was looked for, except any that an order of spins or orbitals brings, so the crystal may be unstable against one.", "The hull is built from a list of measured and predicted phases of these elements, in the same method. Most of those were relaxed by a learned potential and then loosely by DFT, which in a few left the potential's cell as it was.", "In our tests the cohesive energies of 22 transition metals missed by 0.4 eV per atom on average, and a compound carries its elements' errors in proportion.", "The states at the Fermi level are averaged over about 0.1 eV."], "caution": "Some of these results are doubtful; see the notes after them.", "structure": {"cell": {"a": 4.581, "b": 6.122, "c": 13.528}, "sites": [["Ba", "4i", 0, 0, 0.3433], ["Sr", "2a", 0, 0, 0], ["Pd", "2d", 0.5, 0, 0.5]], "relaxed_in": "r²SCAN+rVV10", "before_relaxation": {"source": "a calculated one from the Alexandria database", "space_group": "Immm", "cell": {"a": 4.676, "b": 6.108, "c": 13.764}, "sites": [["Ba", "4i", 0, 0, 0.3436], ["Sr", "2a", 0, 0, 0], ["Pd", "2d", 0.5, 0, 0.5]]}}, "values": {"formation_energy_eV_per_atom": -0.337, "energy_above_hull_meV_per_atom": 0, "cohesive_energy_eV_per_atom": 3.05, "band_gap_eV": 0.0, "states_at_fermi_level_per_eV_per_atom": 0.5, "unenhanced_sommerfeld_coefficient_mJ_per_K2_per_mol_of_atoms": 1.17, "density_g_per_cm3": 4.1, "volume_Å3_per_atom": 47.43, "magnetic_order": "none", "dimensions_of_bonding": 2, "is_polar": false, "nearest_neighbours_Å": {"Sr–Pd": 3.06, "Ba–Pd": 3.12}, "neighbours": {"Ba": "2 Pd at 3.12 Å (94° apart)", "Sr": "2 Pd at 3.06 Å (180° apart)", "Pd": "2 Sr at 3.06 Å and 4 Ba at 3.12 Å"}, "lowest_mixture_of_other_formulas": [{"formula": "Ba10Pd3", "space_group": "C2", "share_of_atoms": 0.625, "formation_energy_eV_per_atom": -0.3, "structure_is_from": "our own calculations"}, {"formula": "Sr7Pd3", "space_group": "Pnma", "share_of_atoms": 0.353, "formation_energy_eV_per_atom": -0.401, "structure_is_by_analogy": true}, {"formula": "Ba13Sr2", "space_group": "P-1", "share_of_atoms": 0.022, "formation_energy_eV_per_atom": -0.021, "structure_is_from": "Alexandria"}], "energy_above_that_mixture_meV_per_atom": -8}, "notes_on_the_results": {"notes": ["The strongest bonds, judged by their lengths, form layers, and the shortest contact between those is Ba–Ba at 4.58 Å.", "The formation energy is relative to bcc Ba, fcc Sr (ferromagnetic in r²SCAN+rVV10, unlike the real metal; the moments lower it by about 8 meV per atom) and fcc Pd (ferromagnetic in r²SCAN+rVV10, unlike the real metal; the moments lower it by about 10 meV per atom).", "Learned potentials relaxed some other structures of this formula and put them higher, and DFT didn't calculate them, so one may still be lower. The nearest is in space group Cmcm, and is estimated to lie about 35 meV per atom higher.", "The relaxed crystal is itself among the listed phases, one from Alexandria.", "No moments survive from a start with parallel spins. The first, coarse run had moments, which died in the relaxation.", "The Ba–Ba contact of 4.58 Å isn't counted as a bond, but is at most 5% longer than the bonds in Ba metal, so the crystal's bonding may well be three-dimensional after all."]}, "run_times": {"relaxation_and_ground_state": ["The learned potential PET-MAD, first guess at the structure, which DFT may not use (4 atoms): 13 s on 4 vCPUs (Intel Xeon).", "r²SCAN+rVV10 single point, 3 runs (4 atoms): from 8 s (200 k-points, light settings) to 16 s (200 k-points, spin-polarised, light settings) on 4 vCPUs (AMD EPYC), summing to 37 s.", "r²SCAN+rVV10 relaxation, 2 runs (4 atoms): 18 s (192 k-points, spin-polarised, 6 steps) and 23 s (1,125 k-points, 4 steps) on 16 vCPUs (AMD EPYC).", "r²SCAN+rVV10 single point with band energies (4 atoms, 240 k-points, bands at 220 k-points): 12 s on 16 vCPUs (AMD EPYC).", "Together these used 17 vCPU-minutes."]}}